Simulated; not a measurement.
{"formula": "RaCdAs2O7", "space_group": "P-1", "property": "orbital make-up of the electronic states", "method": {"name": "r²SCAN, with Löwdin's projections of the states", "program": "our DFT code", "known_error": "In our tests on 61 crystals, our DFT code and VASP agreed within 0.05 eV on a centre and 1 point on a share nine times in ten, but another choice of orbitals often changes a share by 10 to 60% of itself, and typically moves a centre by 0.1 eV, or by 0.3 for an early metal's d and 0.7 for a metal's p."}, "notes": ["Our DFT code projects the states on free atoms' orbitals, made orthogonal by Löwdin's method, and our own script averages over energy, so counts and shares are approximate.", "A shell's centre is the mean energy of the middle 80% of its filled states, over all its element's atoms, and its marks are the means around their 10% and 90% points. Its count includes its share of the bonds, so a formally empty shell has one too.", "What a shell has below the lowest energy that is counted, as in the 2s bands of N, O and F, is left out, so its count can be short.", "In our tests against measurement (in arXiv:1505.05245 and arXiv:2007.11150), r²SCAN put the d states of Zn and Cd 1.6 to 3.2 eV too high.", "Energies are from the valence-band top, and states are counted down to −12 eV, or −17 for Cd 4d and As 4s. A shell may have gaps between its marks, so its centre is a mean and needn't be a level. Weight in a distant band can pull a mark far out, and the centre too.", "The shares of the highest filled and the lowest empty state are means over any states that are degenerate with them. Those within 0.3 eV can differ, since a flatter band nearby can outweigh that state.", "The empty d shell of Ra is projected on for the shares, and not for the counts.", "The d shell of Ra is wide enough to take in part of the neighbours' states, so its weight in the filled states can be too high.", "The values leave out spin–orbit coupling.", "The remaining notes are on the crystal's structure and ground state.", "Nearly all the compounds of Ra from which the hull is built are copies of like elements' compounds, so a missing competing phase is likelier than usual.", "The gap in r²SCAN is typically 20 to 30% too narrow, by our tests."], "caution": "Some of these results are doubtful; see the notes after them.", "structure": {"cell": {"a": 5.844, "b": 7.374, "c": 7.925, "alpha": 100.29, "beta": 90.44, "gamma": 95.71}, "sites": [["Ra", "2i", 0.2121, 0.2709, 0.4282], ["Cd", "2i", 0.1953, 0.158, 0.8976], ["As", "2i", 0.2861, 0.6672, 0.9045], ["As", "2i", 0.3019, 0.7724, 0.3072], ["O", "2i", 0.0889, 0.8205, 0.8977], ["O", "2i", 0.0765, 0.8983, 0.3132], ["O", "2i", 0.2211, 0.4607, 0.7825], ["O", "2i", 0.2759, 0.6116, 0.1133], ["O", "2i", 0.2856, 0.6482, 0.4633], ["O", "2i", 0.4461, 0.0968, 0.6861], ["O", "2i", 0.4487, 0.231, 0.1158]], "relaxed_in": "r²SCAN", "starting_structure": "a guess, made by putting other elements into another crystal's structure, with its cell estimated from like compounds, by learned potentials and a fit to DFT's volumes"}, "values": {"filled_shells": {"Cd 4d": {"electrons_per_atom": 9.9, "centre_eV": -5.85, "lower_mark_eV": -6.5, "upper_mark_eV": -4.1}, "As 4s": {"electrons_per_atom": 0.5, "centre_eV": -8.27, "lower_mark_eV": -9.4, "upper_mark_eV": -5.7}, "As 4p": {"electrons_per_atom": 1.2, "centre_eV": -4.4, "lower_mark_eV": -7.2, "upper_mark_eV": -2.3}, "O 2p": {"electrons_per_atom": 5.1, "centre_eV": -2.11, "lower_mark_eV": -5.9, "upper_mark_eV": -0.4}}, "shares_within_0.3_eV_of_the_valence_band_top_percent": {"O 2p": 92, "Cd 4d": 5, "the rest": 2}, "shares_within_0.3_eV_of_the_conduction_band_bottom_percent": {"O 2p": 15, "As 4s": 13, "As 4p": 1, "the rest": 70}, "shares_of_the_highest_filled_state_percent": {"O 2p": 89, "Cd 4d": 9, "the rest": 2}, "shares_of_the_lowest_empty_state_percent": {"As 4s": 13, "O 2p": 12, "As 4p": 1, "the rest": 74}}, "ground_state": {"method": "r²SCAN", "program": "our DFT code", "energy_above_hull_meV_per_atom": 0, "magnetic_order": "none"}, "notes_on_the_results": {"notes": ["The rest of the states lies in shells that aren't named, such as most elements' outer s, or in no orbital, as between the atoms. At the conduction-band bottom it is so large that the named shells are a poor description. Most metals' empty p shells aren't projected on, so their neighbours' counts and shares take in part of that weight."]}, "run_times": {"this_property": ["Our DFT code, r²SCAN single point with density of states, 2 runs (22 atoms, 80 k-points, 560-point k-mesh for the density of states): 1.8 to 3.6 min each on 16 vCPUs (Intel Xeon).", "Of these, the runs added for the analysis of the shells (methods run: r²SCAN) used 28 vCPU-minutes.", "Of these, the runs added for the analysis of the band edges (methods run: r²SCAN) used 58 vCPU-minutes.", "A calculation may also rest on runs that weren't added for it."]}}